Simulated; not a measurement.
{"formula": "Hf2Rh3", "space_group": "C2/m", "property": "relaxed structure and formation energy", "method": {"name": "r²SCAN", "program": "dft", "known_error": "On alloys and other crystals with few anions or none in our tests, it missed measured formation enthalpies by 0.05 eV per atom and volumes by 1.5% on average. Its competing phases and elements may have used any of our builds. Put on one zero, their energies agreed within 0.13 meV per atom in nine of ten, but about one magnetic run in fifty ended in another state."}, "notes": ["A learned potential took the relaxation's first steps, and DFT finished it. No distortion of lower symmetry was looked for, except any that an order of spins or orbitals brings, so the crystal may be unstable against one.", "The values with spin–orbit coupling rest on a further run, with no atom moved. All the others leave it out.", "The hull is built from a list of measured and predicted phases of these elements, in the same method. Most of those were relaxed by a learned potential and then loosely by DFT, which in a few left the potential's cell as it was.", "In our tests the cohesive energies of 22 transition metals missed by 0.4 eV per atom on average, and a compound carries its elements' errors in proportion.", "The states at the Fermi level are averaged over about 0.1 eV.", "A label such as Hf1 counts that element's sites, in the structure's order.", "The formation energy is relative to hcp Hf and fcc Rh.", "Our list of phases has no other structure of this formula, so none was compared."], "values": {"formation_energy_eV_per_atom": -0.948, "energy_above_hull_meV_per_atom": 0, "cohesive_energy_eV_per_atom": 6.76, "band_gap_eV": 0.0, "states_at_fermi_level_per_eV_per_atom": 0.35, "unenhanced_sommerfeld_coefficient_mJ_per_K2_per_mol_of_atoms": 0.83, "density_g_per_cm3": 13.53, "volume_Å3_per_atom": 16.34, "magnetic_order": "none", "formation_energy_with_spin_orbit_eV_per_atom": -0.952, "band_gap_with_spin_orbit_eV": 0.0, "states_at_fermi_level_with_spin_orbit_per_eV_per_atom": 0.35, "dimensions_of_bonding": 3, "is_polar": false, "nearest_neighbours_Å": {"Hf–Rh": 2.65}, "neighbours": {"Hf1": "8 Rh at 2.65 to 2.87 Å and 5 Hf (2 at 3.22, 2 at 3.24 and 1 at 3.54 Å)", "Hf2": "10 Rh at 2.69 to 3.06 Å and 4 Hf (2 at 3.22, 1 at 3.45 and 1 at 3.54 Å)", "Rh1": "6 Hf (2 at 2.72 and 4 at 2.83 Å) and 6 Rh (2 at 2.79 and 4 at 3.02 Å) [cuboctahedron]", "Rh2": "4 Hf at 2.75 Å and 8 Rh (2 at 2.79, 2 at 2.84 and 4 at 2.98 Å) [cuboctahedron]", "Rh3": "7 Hf at 2.69 to 3.06 Å and 6 Rh at 2.84 to 3.18 Å", "Rh4": "6 Hf at 2.65 to 2.94 Å and 7 Rh at 2.98 to 3.18 Å"}, "lowest_mixture_of_other_formulas": [{"formula": "Hf3Rh5", "space_group": "Pbam", "share_of_atoms": 0.8, "formation_energy_eV_per_atom": -0.945, "structure_is_from": "the Materials Project"}, {"formula": "HfRh", "space_group": "Cmcm", "share_of_atoms": 0.2, "formation_energy_eV_per_atom": -0.946, "structure_is_by_analogy": true}], "energy_above_that_mixture_meV_per_atom": -2}, "structure": {"cell": {"a": 14.685, "b": 4.28, "c": 5.572, "beta": 111.06}, "sites": [["Hf", "4i", 0.1966, 0, 0.1245], ["Hf", "4i", 0.4185, 0, 0.6586], ["Rh", "2a", 0, 0, 0], ["Rh", "2c", 0, 0, 0.5], ["Rh", "4i", 0.2048, 0, 0.6182], ["Rh", "4i", 0.3852, 0, 0.1476]], "relaxed_in": "r²SCAN", "before_relaxation": {"source": "a guess, made by putting other elements into another crystal's structure, and relaxing or resizing it with learned potentials", "space_group": "C2/m", "cell": {"a": 14.672, "b": 4.284, "c": 5.598, "beta": 110.96}, "sites": [["Hf", "4i", 0.1952, 0, 0.1202], ["Hf", "4i", 0.4173, 0, 0.6536], ["Rh", "2a", 0, 0, 0], ["Rh", "2c", 0, 0, 0.5], ["Rh", "4i", 0.2081, 0, 0.6247], ["Rh", "4i", 0.3871, 0, 0.1468]]}}, "notes_on_the_results": {"notes": ["The relaxed crystal is itself among the listed phases, one built by analogy with a form of Hf₄Rh₅Ir.", "No lower state came from starting with parallel spins."]}, "run_times": {"relaxation_and_ground_state": ["The learned potential PET-MAD, first guess at the structure, which DFT may not use (10 atoms): 9 s on 4 vCPUs (AMD EPYC).", "r²SCAN single point, 2 runs (10 atoms): 17 s (200 k-points, light settings) and 19 s (72 k-points, spin-polarised) on 4 vCPUs (AMD EPYC).", "r²SCAN single point, 3 runs (10 atoms): from 11 s (200 k-points, spin-polarised, light settings) to 15 s (576 k-points) on 16 vCPUs (AMD EPYC), summing to 38 s.", "r²SCAN relaxation (10 atoms, 243 k-points, 6 steps): 16 s on 16 vCPUs (AMD EPYC).", "r²SCAN single point with band energies (10 atoms, 315 k-points, bands at 372 k-points): 19 s on 16 vCPUs (AMD EPYC).", "r²SCAN single point with density of states (10 atoms, 128 k-points, 1,024-point k-mesh for the density of states): 14 s on 16 vCPUs (AMD EPYC).", "r²SCAN+SOC single point with density of states (10 atoms, 128 k-points, 1,024-point k-mesh for the density of states): 60 s on 16 vCPUs (AMD EPYC).", "Together these used 42 vCPU-minutes."]}}